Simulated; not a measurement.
{"formula": "Ba2SrPd2", "space_group": "Immm", "property": "optical response and colour of a metal", "method": {"name": "r²SCAN", "program": "dft", "known_error": "In our tests on 21 metals, its reflectance near 633 nm missed the measured one by 4 percentage points in the median, but by 19 to 28 in copper, TiN and AuAl₂, and in an earlier test by 38 in VN."}, "notes": ["The spectrum is that of independent particles, without local fields or spin–orbit coupling. The free electrons' damping isn't calculated, but taken as 0.1 eV. The transitions between bands are smeared by 0.1 eV, and their lifetimes, which would smooth peaks and dips, are left out.", "A reflectance is a flat surface's at normal incidence, and the colour is that of its mirror reflection in daylight. They and ε are means over polarisations. The film is free-standing and has that mean ε, and the sunlight is AM1.5G. The sphere is far smaller than the wavelength, and a value for a range is a mean over photon energy. The dip is the lowest clear local minimum from 390 to 750 nm, and its place is only rough.", "The lowest plasmon is taken as the first energy at which ε₁ rises through zero with an ε₂ under 2, or under 5 if that zero is sharp. The strongest peak of energy loss can lie far higher."], "values": {"unscreened_plasma_energy_of_free_electrons_eV": 2.57, "least_unscreened_plasma_energy_over_polarisations_eV": 2.19, "polarisation_of_plasmon_and_onset": "along b", "lowest_plasmon_eV": 5.45, "interband_onset_eV": null, "reflectance_percent": {"450 nm": 44, "550 nm": 40, "633 nm": 43, "650 nm": 44}, "permittivity_at_633_nm": {"ε1": -0.33, "ε2": 10}, "dip_in_reflectance": {"wavelength_nm": 550, "reflectance_percent": 40}, "interband_ε2": {"0.5 eV": 39, "0.75 eV": 20, "1 eV": 17, "1.25 eV": 18, "1.5 eV": 15, "2 eV": 9.9, "3 eV": 8.2, "5 eV": 2.6}, "plasmonic_quality_−ε1/ε2_at_633_nm": 0.03, "colour_CIELAB": {"L*": 70, "a*": 3, "b*": -3, "C*": 4}, "sunlight_absorbed_by_an_opaque_piece_percent": 52, "daylight_through_a_10_nm_film_percent": 42, "width_of_hyperbolic_range_eV": 0.0, "absorption_of_a_small_sphere_in_water_um2_per_um3": {"400 to 700 nm": 24, "700 to 1350 nm": 8.8}, "mean_interband_ε2_from_800_to_2500_nm": 20}, "structure": {"cell": {"a": 4.342, "b": 7.386, "c": 11.045}, "sites": [["Ba", "4i", 0, 0, 0.3192], ["Sr", "2b", 0, 0.5, 0.5], ["Pd", "4g", 0, 0.31, 0]], "relaxed_in": "r²SCAN", "starting_structure": "a calculated one from the Alexandria database"}, "ground_state": {"method": "r²SCAN", "program": "dft", "energy_above_hull_meV_per_atom": 60, "magnetic_order": "none"}, "notes_on_the_results": {"notes": ["The free electrons' plasma energy is 2.57 eV (2.4 along a, 3.0 along b and 2.2 along c). The plasmon is given for light polarised along b, where the crystal conducts best. That polarisation's ε₁ first rises through zero at 1.11 eV, but with an ε₂ of 17 that is too damped to count as a plasmon. The lowest zero that is sharp, or has little loss, is the plasmon at 5.45 eV. By axis, the lowest plasmons are: 6.61 eV (a zero at 0.76 eV is too damped) along a, 5.45 eV (a zero at 1.11 eV is too damped) along b and 5.88 eV (a zero at 0.72 eV is too damped) along c.", "Up to 8 eV, the mean ε₂ of the transitions between bands has a local peak of 2.1 at 6.4 eV. For light polarised along b, the ε₂ of the transitions between bands is already over 1 at 0.3 eV, the lowest energy that is looked at, so no onset is given. A clear window, in which it stays under 1 just above the plasmon, is looked for only where the plasmon lies under 5 eV.", "At 633 nm, by axis, ε is 0.65 + 7.4i along a, −3.5 + 11i along b and 1.8 + 12i along c. Depending on the polarisation, it reflects 35% along a, 52% along b and 42% along c, a contrast of 16 points by the unrounded values.", "The absorption of a small sphere of it in water has no strong, clear peak between 0.5 and 5 eV, but rises to 125 μm² per μm³ by 5 eV. The sphere's plasmon needs ε₁ near −3.5 and a small ε₂.", "From 1.18 eV to 3.34 eV, ε₁ is negative for one polarisation and positive for another, and that is the widest of several such stretches. But to count as hyperbolic it has to be larger in size than ε₂ in both, and no such range is 0.05 eV wide. Within that stretch it comes nearest at 2.63 eV, where ε is 5.5 + 9.3i along a, −4.6 + 7.8i along b and 1.8 + 9.6i along c."]}, "run_times": {"this_property": ["r²SCAN single point with independent-particle optics (5 atoms, 320 k-points, 80-point k-mesh for the optics, 107 bands, k·p interpolation between the k-points): 2.1 min on 4 vCPUs (Intel Xeon)."]}}